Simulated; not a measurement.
{"material": "amorphous Be₀.₆Tb₀.₄O₁.₂ on GaN", "family": "amorphous insulators on GaN and silicon carbide", "design": {"channel": "GaN", "host": "Be", "guest": "Tb", "share": 0.4, "nitrogen": 0}, "what": "one periodic stack of amorphous Be₀.₆Tb₀.₄O₁.₂ and GaN(0001), with two interfaces", "formula": "Be33Ga120Tb22H18N120O75", "method": "Quenched from the melt with the learned potential PET-MAD, and partly relaxed in r²SCAN (our DFT code) with the channel's inner planes held. The barriers use this stack's line-up, HSE06 edges for the channel, and dielectric-dependent PBE0 edges for the vibrating glass. The channel is two mirrored halves, whose backs are capped with hydrogen and face each other across a gap.", "check_against_measurements": {"summary": "Barriers for holes were compared with 18 photoemission values from three groups, mostly of simple oxides on GaN. A change of insulator within one group's values was 0.63 eV off, against 1.03 eV for predicting no change, but among the metal oxides alone it was hardly better than predicting no change. Barriers for electrons failed the same check (1.6 eV off, no better than no change), and oxynitrides, the interface's own dipole and the other properties are unchecked.", "properties": {"barrier for holes": {"bar": "missed, with an error in a change of 0.63 eV, where 0.5 was allowed and predicting no change gives 1.03", "least_change_taken_as_resolved": "0.65 eV"}}, "failed": {"barrier for electrons": "an error in a change of 1.63 eV, against a bar of 0.50 and 1.60 for predicting no change"}}, "known_limit": "Against 12 measured cases on GaN and SiC, ten of this method's conduction edges were within about 0.8 eV, as often high as low. MgO's was about 3 eV too low, and that of an oxide of Al and Ti 1.5 eV too high. So a change in the barrier for electrons between insulators was no better than predicting none. Where our DFT code holds a lanthanide's 4f shell in the core, it uses pslibrary's PAW files with an added f projector. That projector was set by agreement with VASP, so a repeat in VASP isn't wholly independent.", "caveats": ["The learned potential treated Tb as Y. DFT has Tb with its 4f shell in the core, so the edges leave out any 4f levels.", "By our own rule, a cell is partly crystallised if its cations' strongest Bragg peak is over half a perfect crystal's. Glassy ones have 0.15 to 0.4 of it, and some lie between.", "The hybrid's gaps of these glasses can miss those of real films by about 2 eV either way. Silica's is 9.9 eV against a measured 8.9 (Afanas'ev and Stesmans, 2000), and MgO's barriers on GaN are 2.3 eV for holes and 0.1 for electrons, against a measured 1.2 and 2.8 (Supardan and colleagues, 2019)."], "quench_ps": 13.8, "partly_crystallised": false, "strongest_bragg_peak_of_the_cations": 0.154, "barriers_ev": {"electrons": 2.023, "holes": 1.169}, "r2scan_gap_at_one_k_point_ev": 2.318, "largest_force_left_ev_angstrom": 0.072, "structure_from_learned_potential": {"lattice_angstrom": [[9.567, 5.524, 0.0], [-9.567, 5.524, 0.0], [0.0, 0.0, 44.953]], "sites_fractional": [["Ga", 0.9965, 0.4983, 0.6281], ["Ga", 0.1606, 0.837, 0.6266], ["Ga", 0.9996, 0.0011, 0.6192], ["Ga", 0.168, 0.3408, 0.6241], ["Ga", 0.3343, 0.6685, 0.622], ["Ga", 0.333, 0.1683, 0.6254], ["Ga", 0.5054, 0.5052, 0.6237], ["Ga", 0.6647, 0.8333, 0.6215], ["Ga", 0.4953, 0.0036, 0.6247], ["Ga", 0.665, 0.3361, 0.6271], ["Ga", 0.8333, 0.6728, 0.6257], ["Ga", 0.8339, 0.1679, 0.6208], ["N", 0.1622, 0.6682, 0.6122], ["N", 0.3279, 0.0004, 0.6104], ["N", 0.1684, 0.1718, 0.6102], ["N", 0.337, 0.5018, 0.6092], ["N", 0.4999, 0.839, 0.6094], ["N", 0.4995, 0.3332, 0.6107], ["N", 0.6691, 0.6706, 0.6087], ["N", 0.8314, 0.0004, 0.6074], ["N", 0.6646, 0.1697, 0.6107], ["N", 0.8324, 0.503, 0.6125], ["N", 0.9979, 0.8326, 0.6087], ["N", 0.0003, 0.3378, 0.6096], ["Ga", 0.1648, 0.6667, 0.5676], ["Ga", 0.332, 0.9997, 0.567], ["Ga", 0.1682, 0.1684, 0.5664], ["Ga", 0.3343, 0.4999, 0.5661], ["Ga", 0.5001, 0.8346, 0.5661], ["Ga", 0.5003, 0.333, 0.5671], ["Ga", 0.6675, 0.6669, 0.5659], ["Ga", 0.8327, 0.9998, 0.5648], ["Ga", 0.6655, 0.1673, 0.5668], ["Ga", 0.8333, 0.5002, 0.568], ["Ga", 0.9997, 0.8318, 0.566], ["Ga", 0.0008, 0.335, 0.5664], ["N", 0.0, 0.5, 0.5521], ["N", 0.1667, 0.8333, 0.5521], ["N", 0.0, 0.0, 0.5521], ["N", 0.1667, 0.3333, 0.5521], ["N", 0.3333, 0.6667, 0.5521], ["N", 0.3333, 0.1667, 0.5521], ["N", 0.5, 0.5, 0.5521], ["N", 0.6667, 0.8333, 0.5521], ["N", 0.5, 0.0, 0.5521], ["N", 0.6667, 0.3333, 0.5521], ["N", 0.8333, 0.6667, 0.5521], ["N", 0.8333, 0.1667, 0.5521], ["Ga", 0.0, 0.5, 0.5086], ["Ga", 0.1667, 0.8333, 0.5086], ["Ga", 0.0, 0.0, 0.5086], ["Ga", 0.1667, 0.3333, 0.5086], ["Ga", 0.3333, 0.6667, 0.5086], ["Ga", 0.3333, 0.1667, 0.5086], ["Ga", 0.5, 0.5, 0.5086], ["Ga", 0.6667, 0.8333, 0.5086], ["Ga", 0.5, 0.0, 0.5086], ["Ga", 0.6667, 0.3333, 0.5086], ["Ga", 0.8333, 0.6667, 0.5086], ["Ga", 0.8333, 0.1667, 0.5086], ["N", 0.1667, 0.6667, 0.4944], ["N", 0.3333, 1.0, 0.4944], ["N", 0.1667, 0.1667, 0.4944], ["N", 0.3333, 0.5, 0.4944], ["N", 0.5, 0.8333, 0.4944], ["N", 0.5, 0.3333, 0.4944], ["N", 0.6667, 0.6667, 0.4944], ["N", 0.8333, 1.0, 0.4944], ["N", 0.6667, 0.1667, 0.4944], ["N", 0.8333, 0.5, 0.4944], ["N", 0.0, 0.8333, 0.4944], ["N", 1.0, 0.3333, 0.4944], ["Ga", 0.1667, 0.6667, 0.4508], ["Ga", 0.3333, 1.0, 0.4508], ["Ga", 0.1667, 0.1667, 0.4508], ["Ga", 0.3333, 0.5, 0.4508], ["Ga", 0.5, 0.8333, 0.4508], ["Ga", 0.5, 0.3333, 0.4508], ["Ga", 0.6667, 0.6667, 0.4508], ["Ga", 0.8333, 1.0, 0.4508], ["Ga", 0.6667, 0.1667, 0.4508], ["Ga", 0.8333, 0.5, 0.4508], ["Ga", 0.0, 0.8333, 0.4508], ["Ga", 1.0, 0.3333, 0.4508], ["N", 0.0, 0.5, 0.4366], ["N", 0.1667, 0.8333, 0.4366], ["N", 0.0, 0.0, 0.4366], ["N", 0.1667, 0.3333, 0.4366], ["N", 0.3333, 0.6667, 0.4366], ["N", 0.3333, 0.1667, 0.4366], ["N", 0.5, 0.5, 0.4366], ["N", 0.6667, 0.8333, 0.4366], ["N", 0.5, 0.0, 0.4366], ["N", 0.6667, 0.3333, 0.4366], ["N", 0.8333, 0.6667, 0.4366], ["N", 0.8333, 0.1667, 0.4366], ["Ga", 0.0, 0.5, 0.3931], ["Ga", 0.1667, 0.8333, 0.3931], ["Ga", 0.0, 0.0, 0.3931], ["Ga", 0.1667, 0.3333, 0.3931], ["Ga", 0.3333, 0.6667, 0.3931], ["Ga", 0.3333, 0.1667, 0.3931], ["Ga", 0.5, 0.5, 0.3931], ["Ga", 0.6667, 0.8333, 0.3931], ["Ga", 0.5, 0.0, 0.3931], ["Ga", 0.6667, 0.3333, 0.3931], ["Ga", 0.8333, 0.6667, 0.3931], ["Ga", 0.8333, 0.1667, 0.3931], ["N", 0.1667, 0.6667, 0.3788], ["N", 0.3333, 1.0, 0.3788], ["N", 0.1667, 0.1667, 0.3788], ["N", 0.3333, 0.5, 0.3788], ["N", 0.5, 0.8333, 0.3788], ["N", 0.5, 0.3333, 0.3788], ["N", 0.6667, 0.6667, 0.3788], ["N", 0.8333, 1.0, 0.3788], ["N", 0.6667, 0.1667, 0.3788], ["N", 0.8333, 0.5, 0.3788], ["N", 0.0, 0.8333, 0.3788], ["N", 1.0, 0.3333, 0.3788], ["H", 0.3333, 1.0, 0.3561], ["H", 0.1667, 0.1667, 0.3561], ["H", 0.3333, 0.5, 0.3561], ["H", 0.5, 0.8333, 0.3561], ["H", 0.6667, 0.6667, 0.3561], ["H", 0.6667, 0.1667, 0.3561], ["H", 0.8333, 0.5, 0.3561], ["H", 0.0, 0.8333, 0.3561], ["H", 1.0, 0.3333, 0.3561], ["Ga", 0.0041, 0.502, 0.0013], ["Ga", 0.1698, 0.8312, 0.9976], ["Ga", 0.0071, 0.0015, 0.9987], ["Ga", 0.1656, 0.332, 0.0017], ["Ga", 0.3337, 0.6676, 0.0002], ["Ga", 0.3355, 0.1654, 0.002], ["Ga", 0.4968, 0.4902, 0.998], ["Ga", 0.6696, 0.832, 0.0079], ["Ga", 0.5061, 0.0063, 0.9995], ["Ga", 0.6734, 0.3352, 0.9985], ["Ga", 0.8401, 0.6659, 0.9983], ["Ga", 0.8339, 0.166, 0.9998], ["N", 0.1709, 0.6692, 0.0154], ["N", 0.335, 0.9963, 0.0141], ["N", 0.1683, 0.1663, 0.0151], ["N", 0.3372, 0.5013, 0.0138], ["N", 0.503, 0.8353, 0.0138], ["N", 0.5063, 0.3333, 0.0144], ["N", 0.667, 0.6617, 0.012], ["N", 0.8376, 0.9998, 0.0143], ["N", 0.6711, 0.1694, 0.0149], ["N", 0.8349, 0.5005, 0.0145], ["N", 0.0038, 0.8339, 0.0132], ["N", 0.9981, 0.3318, 0.0149], ["Ga", 0.1669, 0.6676, 0.0579], ["Ga", 0.3329, 0.9986, 0.0574], ["Ga", 0.1668, 0.1664, 0.0581], ["Ga", 0.3341, 0.5003, 0.0574], ["Ga", 0.4983, 0.8338, 0.0583], ["Ga", 0.5016, 0.3334, 0.0576], ["Ga", 0.6668, 0.6633, 0.0578], ["Ga", 0.8363, 0.0025, 0.0584], ["Ga", 0.6673, 0.1678, 0.0577], ["Ga", 0.8331, 0.4994, 0.0575], ["Ga", 0.0012, 0.8334, 0.0568], ["Ga", 0.9995, 0.3335, 0.058], ["N", 0.0, 0.5, 0.072], ["N", 0.1667, 0.8333, 0.072], ["N", 0.0, 0.0, 0.072], ["N", 0.1667, 0.3333, 0.072], ["N", 0.3333, 0.6667, 0.072], ["N", 0.3333, 0.1667, 0.072], ["N", 0.5, 0.5, 0.072], ["N", 0.6667, 0.8333, 0.072], ["N", 0.5, 0.0, 0.072], ["N", 0.6667, 0.3333, 0.072], ["N", 0.8333, 0.6667, 0.072], ["N", 0.8333, 0.1667, 0.072], ["Ga", 0.0, 0.5, 0.1156], ["Ga", 0.1667, 0.8333, 0.1156], ["Ga", 0.0, 0.0, 0.1156], ["Ga", 0.1667, 0.3333, 0.1156], ["Ga", 0.3333, 0.6667, 0.1156], ["Ga", 0.3333, 0.1667, 0.1156], ["Ga", 0.5, 0.5, 0.1156], ["Ga", 0.6667, 0.8333, 0.1156], ["Ga", 0.5, 0.0, 0.1156], ["Ga", 0.6667, 0.3333, 0.1156], ["Ga", 0.8333, 0.6667, 0.1156], ["Ga", 0.8333, 0.1667, 0.1156], ["N", 0.1667, 0.6667, 0.1298], ["N", 0.3333, 1.0, 0.1298], ["N", 0.1667, 0.1667, 0.1298], ["N", 0.3333, 0.5, 0.1298], ["N", 0.5, 0.8333, 0.1298], ["N", 0.5, 0.3333, 0.1298], ["N", 0.6667, 0.6667, 0.1298], ["N", 0.8333, 1.0, 0.1298], ["N", 0.6667, 0.1667, 0.1298], ["N", 0.8333, 0.5, 0.1298], ["N", 0.0, 0.8333, 0.1298], ["N", 1.0, 0.3333, 0.1298], ["Ga", 0.1667, 0.6667, 0.1733], ["Ga", 0.3333, 1.0, 0.1733], ["Ga", 0.1667, 0.1667, 0.1733], ["Ga", 0.3333, 0.5, 0.1733], ["Ga", 0.5, 0.8333, 0.1733], ["Ga", 0.5, 0.3333, 0.1733], ["Ga", 0.6667, 0.6667, 0.1733], ["Ga", 0.8333, 1.0, 0.1733], ["Ga", 0.6667, 0.1667, 0.1733], ["Ga", 0.8333, 0.5, 0.1733], ["Ga", 0.0, 0.8333, 0.1733], ["Ga", 1.0, 0.3333, 0.1733], ["N", 0.0, 0.5, 0.1876], ["N", 0.1667, 0.8333, 0.1876], ["N", 0.0, 0.0, 0.1876], ["N", 0.1667, 0.3333, 0.1876], ["N", 0.3333, 0.6667, 0.1876], ["N", 0.3333, 0.1667, 0.1876], ["N", 0.5, 0.5, 0.1876], ["N", 0.6667, 0.8333, 0.1876], ["N", 0.5, 0.0, 0.1876], ["N", 0.6667, 0.3333, 0.1876], ["N", 0.8333, 0.6667, 0.1876], ["N", 0.8333, 0.1667, 0.1876], ["Ga", 0.0, 0.5, 0.2311], ["Ga", 0.1667, 0.8333, 0.2311], ["Ga", 0.0, 0.0, 0.2311], ["Ga", 0.1667, 0.3333, 0.2311], ["Ga", 0.3333, 0.6667, 0.2311], ["Ga", 0.3333, 0.1667, 0.2311], ["Ga", 0.5, 0.5, 0.2311], ["Ga", 0.6667, 0.8333, 0.2311], ["Ga", 0.5, 0.0, 0.2311], ["Ga", 0.6667, 0.3333, 0.2311], ["Ga", 0.8333, 0.6667, 0.2311], ["Ga", 0.8333, 0.1667, 0.2311], ["N", 0.1667, 0.6667, 0.2453], ["N", 0.3333, 1.0, 0.2453], ["N", 0.1667, 0.1667, 0.2453], ["N", 0.3333, 0.5, 0.2453], ["N", 0.5, 0.8333, 0.2453], ["N", 0.5, 0.3333, 0.2453], ["N", 0.6667, 0.6667, 0.2453], ["N", 0.8333, 1.0, 0.2453], ["N", 0.6667, 0.1667, 0.2453], ["N", 0.8333, 0.5, 0.2453], ["N", 0.0, 0.8333, 0.2453], ["N", 1.0, 0.3333, 0.2453], ["H", 0.3333, 1.0, 0.268], ["H", 0.1667, 0.1667, 0.268], ["H", 0.3333, 0.5, 0.268], ["H", 0.5, 0.8333, 0.268], ["H", 0.6667, 0.6667, 0.268], ["H", 0.6667, 0.1667, 0.268], ["H", 0.8333, 0.5, 0.268], ["H", 0.0, 0.8333, 0.268], ["H", 1.0, 0.3333, 0.268], ["O", 0.0794, 0.6114, 0.7452], ["Be", 0.9708, 0.8618, 0.8053], ["O", 0.5231, 0.3789, 0.748], ["O", 0.6045, 0.912, 0.8713], ["Be", 0.1659, 0.6614, 0.9481], ["O", 0.7785, 0.4713, 0.8625], ["O", 0.266, 0.1178, 0.8359], ["O", 0.0018, 0.9281, 0.7117], ["O", 0.1745, 0.3546, 0.665], ["Tb", 0.8135, 0.8905, 0.8603], ["O", 0.225, 0.8952, 0.7484], ["Be", 0.8057, 0.5687, 0.7824], ["O", 0.4538, 0.2601, 0.912], ["Tb", 0.3309, 0.2823, 0.8715], ["Be", 0.8026, 0.1429, 0.7958], ["O", 0.5467, 0.2253, 0.8222], ["Tb", 0.1869, 0.8879, 0.8543], ["Be", 0.2448, 0.7603, 0.7421], ["O", 0.9082, 0.5482, 0.9114], ["O", 0.3548, 0.1367, 0.7783], ["O", 0.2972, 0.2352, 0.7239], ["Be", 0.3496, 0.7242, 0.9182], ["Be", 0.2944, 0.9804, 0.7781], ["Tb", 0.5074, 0.8456, 0.6877], ["O", 0.7832, 0.2234, 0.8226], ["O", 0.68, 0.1611, 0.9126], ["Tb", 0.5039, 0.3494, 0.6947], ["O", 0.3547, 0.6667, 0.662], ["Tb", 0.4645, 0.6455, 0.8602], ["O", 0.1792, 0.822, 0.956], ["O", 0.0998, 0.49, 0.7992], ["O", 0.4674, 0.9937, 0.6656], ["O", 0.0066, 0.9661, 0.78], ["O", 0.0208, 0.4066, 0.876], ["Tb", 0.3442, 0.0184, 0.929], ["Be", 0.0578, 0.5543, 0.892], ["O", 0.424, 0.3666, 0.811], ["O", 0.6983, 0.3309, 0.9572], ["O", 0.8439, 0.7108, 0.667], ["Tb", 0.9968, 0.7935, 0.7492], ["O", 0.2999, 0.7752, 0.7094], ["Be", 0.3358, 0.3872, 0.7364], ["O", 0.0031, 0.0057, 0.9581], ["O", 0.854, 0.6582, 0.9577], ["O", 0.4917, 0.1475, 0.7268], ["O", 0.4539, 0.6733, 0.9084], ["Be", 0.4755, 0.923, 0.8812], ["O", 0.1886, 0.6265, 0.9139], ["O", 0.6882, 0.8566, 0.6632], ["O", 0.8376, 0.1348, 0.6614], ["Be", 0.4715, 0.4322, 0.7781], ["O", 0.7743, 0.4372, 0.8], ["Tb", 0.6484, 0.954, 0.9227], ["Tb", 0.3075, 0.9795, 0.6978], ["Be", 0.1549, 0.5883, 0.7732], ["O", 0.7704, 0.9798, 0.8054], ["Be", 0.6851, 0.2718, 0.8022], ["O", 0.6643, 0.3235, 0.6688], ["Tb", 0.1937, 0.3578, 0.8058], ["O", 0.516, 0.4779, 0.8708], ["O", 0.5401, 0.0366, 0.9595], ["O", 0.1833, 0.3104, 0.9009], ["Tb", 0.9395, 0.4497, 0.8345], ["Be", 0.8302, 0.9925, 0.6636], ["O", 0.6518, 0.1333, 0.7767], ["O", 0.5649, 0.5226, 0.6624], ["Tb", 0.6871, 0.356, 0.904], ["Be", 0.3461, 0.7873, 0.7985], ["O", 0.4224, 0.8816, 0.9127], ["O", 0.9042, 0.3474, 0.7341], ["Tb", 0.1978, 0.5403, 0.6924], ["Be", 0.6852, 0.1817, 0.9489], ["Tb", 0.9676, 0.8385, 0.9247], ["Be", 0.1266, 0.354, 0.8698], ["Be", 0.4151, 0.2114, 0.748], ["O", 0.1278, 0.8648, 0.6665], ["O", 0.9898, 0.4659, 0.6692], ["O", 0.4604, 0.7826, 0.817], ["O", 0.6459, 0.5821, 0.7788], ["O", 0.3108, 0.9028, 0.806], ["O", 0.1659, 0.9629, 0.8992], ["Tb", 0.3112, 0.483, 0.9336], ["Be", 0.8977, 0.0223, 0.7799], ["O", 0.8238, 0.5522, 0.7465], ["O", 0.8504, 0.9713, 0.9073], ["O", 0.3156, 0.6669, 0.9594], ["O", 0.6585, 0.7089, 0.8332], ["O", 0.0488, 0.6569, 0.8643], ["Tb", 0.8058, 0.2682, 0.6904], ["Be", 0.6818, 0.9276, 0.7342], ["O", 0.3298, 0.1736, 0.6672], ["O", 0.3457, 0.1664, 0.9619], ["O", 0.8123, 0.1452, 0.9584], ["O", 0.3352, 0.4374, 0.7679], ["Be", 0.5225, 0.6236, 0.7206], ["O", 0.807, 0.9347, 0.7499], ["Be", 0.6951, 0.6323, 0.6803], ["O", 0.9228, 0.7126, 0.7954], ["Be", 0.4365, 0.3012, 0.9447], ["O", 0.467, 0.4466, 0.9574], ["O", 0.9715, 0.9918, 0.6606], ["O", 0.6583, 0.042, 0.7205], ["Be", 0.1129, 0.0864, 0.836], ["O", 0.0203, 0.5401, 0.9616], ["O", 0.9482, 0.1911, 0.7778], ["Be", 0.9447, 0.2374, 0.7454], ["Be", 0.9057, 0.5573, 0.9457], ["Tb", 0.5562, 0.0286, 0.8273], ["O", 0.9825, 0.1614, 0.7207], ["Tb", 0.6376, 0.4914, 0.8313], ["Be", 0.9819, 0.8585, 0.6764], ["Tb", 0.9993, 0.1716, 0.9315], ["O", 0.0072, 0.9257, 0.8367], ["O", 0.5627, 0.7731, 0.7312], ["O", 0.4097, 0.987, 0.8636], ["Be", 0.5974, 0.1107, 0.7435], ["Be", 0.894, 0.6184, 0.8789], ["Be", 0.9352, 0.0064, 0.7284], ["Tb", 0.6189, 0.7696, 0.7886], ["O", 0.3734, 0.5038, 0.7126], ["Be", 0.9259, 0.4916, 0.7429], ["O", 0.3039, 0.712, 0.769], ["Be", 0.6645, 0.5266, 0.7448], ["Be", 0.3989, 0.2043, 0.8107], ["O", 0.2669, 0.4587, 0.8504], ["Tb", 0.1388, 0.1734, 0.6882], ["O", 0.8585, 0.7405, 0.8833], ["O", 0.0868, 0.2035, 0.8452], ["O", 0.6487, 0.596, 0.7142], ["O", 0.1453, 0.3285, 0.9617]]}, "structure_after_r2scan": {"lattice_angstrom": [[9.567, 5.524, 0.0], [-9.567, 5.524, 0.0], [0.0, 0.0, 44.953]], "sites_fractional": [["Ga", 0.9945, 0.4954, 0.6284], ["Ga", 0.1598, 0.8364, 0.6268], ["Ga", 0.9981, 0.9992, 0.6196], ["Ga", 0.1661, 0.3377, 0.6249], ["Ga", 0.3309, 0.6651, 0.6222], ["Ga", 0.3315, 0.1672, 0.6252], ["Ga", 0.5045, 0.5046, 0.6234], ["Ga", 0.6642, 0.8311, 0.6214], ["Ga", 0.4944, 0.003, 0.6246], ["Ga", 0.6639, 0.335, 0.6265], ["Ga", 0.8328, 0.6707, 0.6255], ["Ga", 0.8331, 0.1655, 0.6214], ["N", 0.1603, 0.6667, 0.6123], ["N", 0.3272, 0.9995, 0.6103], ["N", 0.1664, 0.1698, 0.6102], ["N", 0.3347, 0.4993, 0.6094], ["N", 0.4982, 0.8365, 0.6098], ["N", 0.4984, 0.3325, 0.6104], ["N", 0.6691, 0.6692, 0.6084], ["N", 0.8304, 0.9989, 0.6074], ["N", 0.6646, 0.1683, 0.6107], ["N", 0.8319, 0.5016, 0.6122], ["N", 0.9974, 0.8318, 0.6088], ["N", 0.9991, 0.3354, 0.6099], ["Ga", 0.1643, 0.6666, 0.5678], ["Ga", 0.3318, 0.9996, 0.567], ["Ga", 0.1679, 0.1683, 0.5665], ["Ga", 0.3337, 0.4994, 0.5663], ["Ga", 0.4998, 0.8343, 0.5663], ["Ga", 0.5001, 0.3329, 0.567], ["Ga", 0.6676, 0.6668, 0.5658], ["Ga", 0.8327, 0.9998, 0.565], ["Ga", 0.6658, 0.1672, 0.5669], ["Ga", 0.8335, 0.5002, 0.5679], ["Ga", 0.9997, 0.8319, 0.566], ["Ga", 0.0007, 0.3347, 0.5667], ["N", 0.0, 0.5, 0.5521], ["N", 0.1667, 0.8333, 0.5521], ["N", 0.0, 0.0, 0.5521], ["N", 0.1667, 0.3333, 0.5521], ["N", 0.3333, 0.6667, 0.5521], ["N", 0.3333, 0.1667, 0.5521], ["N", 0.5, 0.5, 0.5521], ["N", 0.6667, 0.8333, 0.5521], ["N", 0.5, 0.0, 0.5521], ["N", 0.6667, 0.3333, 0.5521], ["N", 0.8333, 0.6667, 0.5521], ["N", 0.8333, 0.1667, 0.5521], ["Ga", 0.0, 0.5, 0.5086], ["Ga", 0.1667, 0.8333, 0.5086], ["Ga", 0.0, 0.0, 0.5086], ["Ga", 0.1667, 0.3333, 0.5086], ["Ga", 0.3333, 0.6667, 0.5086], ["Ga", 0.3333, 0.1667, 0.5086], ["Ga", 0.5, 0.5, 0.5086], ["Ga", 0.6667, 0.8333, 0.5086], ["Ga", 0.5, 0.0, 0.5086], ["Ga", 0.6667, 0.3333, 0.5086], ["Ga", 0.8333, 0.6667, 0.5086], ["Ga", 0.8333, 0.1667, 0.5086], ["N", 0.1667, 0.6667, 0.4944], ["N", 0.3333, 1.0, 0.4944], ["N", 0.1667, 0.1667, 0.4944], ["N", 0.3333, 0.5, 0.4944], ["N", 0.5, 0.8333, 0.4944], ["N", 0.5, 0.3333, 0.4944], ["N", 0.6667, 0.6667, 0.4944], ["N", 0.8333, 1.0, 0.4944], ["N", 0.6667, 0.1667, 0.4944], ["N", 0.8333, 0.5, 0.4944], ["N", 0.0, 0.8333, 0.4944], ["N", 1.0, 0.3333, 0.4944], ["Ga", 0.1667, 0.6667, 0.4508], ["Ga", 0.3333, 1.0, 0.4508], ["Ga", 0.1667, 0.1667, 0.4508], ["Ga", 0.3333, 0.5, 0.4508], ["Ga", 0.5, 0.8333, 0.4508], ["Ga", 0.5, 0.3333, 0.4508], ["Ga", 0.6667, 0.6667, 0.4508], ["Ga", 0.8333, 1.0, 0.4508], ["Ga", 0.6667, 0.1667, 0.4508], ["Ga", 0.8333, 0.5, 0.4508], ["Ga", 0.0, 0.8333, 0.4508], ["Ga", 1.0, 0.3333, 0.4508], ["N", 0.0, 0.5, 0.4366], ["N", 0.1667, 0.8333, 0.4366], ["N", 0.0, 0.0, 0.4366], ["N", 0.1667, 0.3333, 0.4366], ["N", 0.3333, 0.6667, 0.4366], ["N", 0.3333, 0.1667, 0.4366], ["N", 0.5, 0.5, 0.4366], ["N", 0.6667, 0.8333, 0.4366], ["N", 0.5, 0.0, 0.4366], ["N", 0.6667, 0.3333, 0.4366], ["N", 0.8333, 0.6667, 0.4366], ["N", 0.8333, 0.1667, 0.4366], ["Ga", 0.0, 0.5, 0.3931], ["Ga", 0.1667, 0.8333, 0.3931], ["Ga", 0.0, 0.0, 0.3931], ["Ga", 0.1667, 0.3333, 0.3931], ["Ga", 0.3333, 0.6667, 0.3931], ["Ga", 0.3333, 0.1667, 0.3931], ["Ga", 0.5, 0.5, 0.3931], ["Ga", 0.6667, 0.8333, 0.3931], ["Ga", 0.5, 0.0, 0.3931], ["Ga", 0.6667, 0.3333, 0.3931], ["Ga", 0.8333, 0.6667, 0.3931], ["Ga", 0.8333, 0.1667, 0.3931], ["N", 0.1667, 0.6667, 0.3788], ["N", 0.3333, 1.0, 0.3788], ["N", 0.1667, 0.1667, 0.3788], ["N", 0.3333, 0.5, 0.3788], ["N", 0.5, 0.8333, 0.3788], ["N", 0.5, 0.3333, 0.3788], ["N", 0.6667, 0.6667, 0.3788], ["N", 0.8333, 1.0, 0.3788], ["N", 0.6667, 0.1667, 0.3788], ["N", 0.8333, 0.5, 0.3788], ["N", 0.0, 0.8333, 0.3788], ["N", 1.0, 0.3333, 0.3788], ["H", 0.3333, 1.0, 0.3561], ["H", 0.1667, 0.1667, 0.3561], ["H", 0.3333, 0.5, 0.3561], ["H", 0.5, 0.8333, 0.3561], ["H", 0.6667, 0.6667, 0.3561], ["H", 0.6667, 0.1667, 0.3561], ["H", 0.8333, 0.5, 0.3561], ["H", 0.0, 0.8333, 0.3561], ["H", 1.0, 0.3333, 0.3561], ["Ga", 0.0028, 0.502, 0.0011], ["Ga", 0.1696, 0.8313, 0.9974], ["Ga", 0.0058, 0.0014, 0.9979], ["Ga", 0.1645, 0.3314, 0.0011], ["Ga", 0.333, 0.6668, 0.0003], ["Ga", 0.3346, 0.1647, 0.0021], ["Ga", 0.4969, 0.4896, 0.9984], ["Ga", 0.6691, 0.8325, 0.0081], ["Ga", 0.5049, 0.0052, 0.9994], ["Ga", 0.6715, 0.3337, 0.9985], ["Ga", 0.8395, 0.667, 0.9983], ["Ga", 0.8327, 0.1659, 0.9994], ["N", 0.1699, 0.6687, 0.0153], ["N", 0.3345, 0.9959, 0.0141], ["N", 0.1672, 0.166, 0.0148], ["N", 0.3363, 0.5003, 0.0137], ["N", 0.5019, 0.8344, 0.014], ["N", 0.5053, 0.3324, 0.0146], ["N", 0.6665, 0.6619, 0.0123], ["N", 0.8375, 0.0003, 0.0141], ["N", 0.6702, 0.1685, 0.0149], ["N", 0.834, 0.5005, 0.0143], ["N", 0.0041, 0.8348, 0.013], ["N", 0.9975, 0.3321, 0.0146], ["Ga", 0.1667, 0.6676, 0.0578], ["Ga", 0.3328, 0.9985, 0.0573], ["Ga", 0.1666, 0.1664, 0.0578], ["Ga", 0.3338, 0.4999, 0.0573], ["Ga", 0.498, 0.8338, 0.0583], ["Ga", 0.5014, 0.3331, 0.0576], ["Ga", 0.6667, 0.6632, 0.0578], ["Ga", 0.8366, 0.0028, 0.0582], ["Ga", 0.6672, 0.1677, 0.0576], ["Ga", 0.8329, 0.4994, 0.0573], ["Ga", 0.0015, 0.8339, 0.0566], ["Ga", 0.9994, 0.3336, 0.0577], ["N", 0.0, 0.5, 0.072], ["N", 0.1667, 0.8333, 0.072], ["N", 0.0, 0.0, 0.072], ["N", 0.1667, 0.3333, 0.072], ["N", 0.3333, 0.6667, 0.072], ["N", 0.3333, 0.1667, 0.072], ["N", 0.5, 0.5, 0.072], ["N", 0.6667, 0.8333, 0.072], ["N", 0.5, 0.0, 0.072], ["N", 0.6667, 0.3333, 0.072], ["N", 0.8333, 0.6667, 0.072], ["N", 0.8333, 0.1667, 0.072], ["Ga", 0.0, 0.5, 0.1156], ["Ga", 0.1667, 0.8333, 0.1156], ["Ga", 0.0, 0.0, 0.1156], ["Ga", 0.1667, 0.3333, 0.1156], ["Ga", 0.3333, 0.6667, 0.1156], ["Ga", 0.3333, 0.1667, 0.1156], ["Ga", 0.5, 0.5, 0.1156], ["Ga", 0.6667, 0.8333, 0.1156], ["Ga", 0.5, 0.0, 0.1156], ["Ga", 0.6667, 0.3333, 0.1156], ["Ga", 0.8333, 0.6667, 0.1156], ["Ga", 0.8333, 0.1667, 0.1156], ["N", 0.1667, 0.6667, 0.1298], ["N", 0.3333, 1.0, 0.1298], ["N", 0.1667, 0.1667, 0.1298], ["N", 0.3333, 0.5, 0.1298], ["N", 0.5, 0.8333, 0.1298], ["N", 0.5, 0.3333, 0.1298], ["N", 0.6667, 0.6667, 0.1298], ["N", 0.8333, 1.0, 0.1298], ["N", 0.6667, 0.1667, 0.1298], ["N", 0.8333, 0.5, 0.1298], ["N", 0.0, 0.8333, 0.1298], ["N", 1.0, 0.3333, 0.1298], ["Ga", 0.1667, 0.6667, 0.1733], ["Ga", 0.3333, 1.0, 0.1733], ["Ga", 0.1667, 0.1667, 0.1733], ["Ga", 0.3333, 0.5, 0.1733], ["Ga", 0.5, 0.8333, 0.1733], ["Ga", 0.5, 0.3333, 0.1733], ["Ga", 0.6667, 0.6667, 0.1733], ["Ga", 0.8333, 1.0, 0.1733], ["Ga", 0.6667, 0.1667, 0.1733], ["Ga", 0.8333, 0.5, 0.1733], ["Ga", 0.0, 0.8333, 0.1733], ["Ga", 1.0, 0.3333, 0.1733], ["N", 0.0, 0.5, 0.1876], ["N", 0.1667, 0.8333, 0.1876], ["N", 0.0, 0.0, 0.1876], ["N", 0.1667, 0.3333, 0.1876], ["N", 0.3333, 0.6667, 0.1876], ["N", 0.3333, 0.1667, 0.1876], ["N", 0.5, 0.5, 0.1876], ["N", 0.6667, 0.8333, 0.1876], ["N", 0.5, 0.0, 0.1876], ["N", 0.6667, 0.3333, 0.1876], ["N", 0.8333, 0.6667, 0.1876], ["N", 0.8333, 0.1667, 0.1876], ["Ga", 0.0, 0.5, 0.2311], ["Ga", 0.1667, 0.8333, 0.2311], ["Ga", 0.0, 0.0, 0.2311], ["Ga", 0.1667, 0.3333, 0.2311], ["Ga", 0.3333, 0.6667, 0.2311], ["Ga", 0.3333, 0.1667, 0.2311], ["Ga", 0.5, 0.5, 0.2311], ["Ga", 0.6667, 0.8333, 0.2311], ["Ga", 0.5, 0.0, 0.2311], ["Ga", 0.6667, 0.3333, 0.2311], ["Ga", 0.8333, 0.6667, 0.2311], ["Ga", 0.8333, 0.1667, 0.2311], ["N", 0.1667, 0.6667, 0.2453], ["N", 0.3333, 1.0, 0.2453], ["N", 0.1667, 0.1667, 0.2453], ["N", 0.3333, 0.5, 0.2453], ["N", 0.5, 0.8333, 0.2453], ["N", 0.5, 0.3333, 0.2453], ["N", 0.6667, 0.6667, 0.2453], ["N", 0.8333, 1.0, 0.2453], ["N", 0.6667, 0.1667, 0.2453], ["N", 0.8333, 0.5, 0.2453], ["N", 0.0, 0.8333, 0.2453], ["N", 1.0, 0.3333, 0.2453], ["H", 0.3333, 1.0, 0.268], ["H", 0.1667, 0.1667, 0.268], ["H", 0.3333, 0.5, 0.268], ["H", 0.5, 0.8333, 0.268], ["H", 0.6667, 0.6667, 0.268], ["H", 0.6667, 0.1667, 0.268], ["H", 0.8333, 0.5, 0.268], ["H", 0.0, 0.8333, 0.268], ["H", 1.0, 0.3333, 0.268], ["O", 0.0745, 0.6011, 0.7442], ["Be", 0.9764, 0.8719, 0.7988], ["O", 0.5118, 0.3789, 0.7476], ["O", 0.5964, 0.915, 0.8705], ["Be", 0.1673, 0.6608, 0.9482], ["O", 0.7813, 0.4724, 0.8632], ["O", 0.2652, 0.1224, 0.8351], ["O", 0.9958, 0.9157, 0.7121], ["O", 0.1667, 0.3455, 0.6658], ["Tb", 0.8189, 0.9028, 0.8565], ["O", 0.2279, 0.893, 0.7484], ["Be", 0.8039, 0.5665, 0.7818], ["O", 0.4541, 0.2621, 0.9123], ["Tb", 0.3333, 0.2826, 0.8716], ["Be", 0.7974, 0.1446, 0.797], ["O", 0.5462, 0.2288, 0.8231], ["Tb", 0.1757, 0.8847, 0.8531], ["Be", 0.2542, 0.7647, 0.7418], ["O", 0.913, 0.5626, 0.9116], ["O", 0.3586, 0.1356, 0.7785], ["O", 0.2964, 0.2157, 0.724], ["Be", 0.3517, 0.7245, 0.9197], ["Be", 0.2939, 0.9785, 0.7782], ["Tb", 0.502, 0.8388, 0.6866], ["O", 0.7781, 0.2217, 0.8243], ["O", 0.6752, 0.1582, 0.9125], ["Tb", 0.499, 0.3501, 0.6936], ["O", 0.344, 0.6567, 0.6622], ["Tb", 0.4639, 0.6497, 0.8605], ["O", 0.1807, 0.821, 0.9559], ["O", 0.0986, 0.491, 0.7991], ["O", 0.4685, 0.9955, 0.6654], ["O", 0.0023, 0.9703, 0.7721], ["O", 0.0185, 0.4017, 0.8783], ["Tb", 0.3405, 0.0189, 0.9279], ["Be", 0.0627, 0.555, 0.892], ["O", 0.4251, 0.3699, 0.8116], ["O", 0.687, 0.3224, 0.9574], ["O", 0.8443, 0.7065, 0.6668], ["Tb", 0.9974, 0.7702, 0.7447], ["O", 0.2975, 0.7738, 0.709], ["Be", 0.3419, 0.3741, 0.7373], ["O", 0.998, 0.007, 0.9574], ["O", 0.8537, 0.6642, 0.9578], ["O", 0.5032, 0.1535, 0.7274], ["O", 0.4649, 0.6834, 0.9101], ["Be", 0.4672, 0.9244, 0.8813], ["O", 0.1913, 0.6225, 0.9142], ["O", 0.6863, 0.8487, 0.663], ["O", 0.8311, 0.1274, 0.6621], ["Be", 0.4668, 0.4317, 0.7788], ["O", 0.7775, 0.4399, 0.801], ["Tb", 0.6426, 0.9456, 0.9217], ["Tb", 0.3111, 0.9864, 0.6982], ["Be", 0.1533, 0.5852, 0.7724], ["O", 0.7729, 0.9791, 0.808], ["Be", 0.685, 0.274, 0.8041], ["O", 0.6594, 0.3233, 0.6678], ["Tb", 0.1883, 0.3549, 0.8061], ["O", 0.5167, 0.484, 0.8718], ["O", 0.5376, 0.0297, 0.9595], ["O", 0.1865, 0.311, 0.901], ["Tb", 0.9396, 0.4448, 0.8354], ["Be", 0.8263, 0.9859, 0.6646], ["O", 0.6536, 0.1321, 0.7778], ["O", 0.5625, 0.5267, 0.6621], ["Tb", 0.6892, 0.3581, 0.9052], ["Be", 0.3421, 0.7835, 0.7983], ["O", 0.4156, 0.879, 0.9125], ["O", 0.9017, 0.3359, 0.734], ["Tb", 0.1894, 0.5298, 0.6935], ["Be", 0.679, 0.1751, 0.9489], ["Tb", 0.9594, 0.8402, 0.9225], ["Be", 0.1264, 0.3521, 0.8706], ["Be", 0.4169, 0.2079, 0.7478], ["O", 0.1286, 0.8661, 0.6667], ["O", 0.9844, 0.4591, 0.6693], ["O", 0.4582, 0.7813, 0.8164], ["O", 0.6448, 0.5793, 0.7787], ["O", 0.3062, 0.8988, 0.806], ["O", 0.1615, 0.9661, 0.8982], ["Tb", 0.3162, 0.4826, 0.9334], ["Be", 0.8865, 0.0229, 0.7808], ["O", 0.8154, 0.5355, 0.7463], ["O", 0.8471, 0.9675, 0.9058], ["O", 0.316, 0.6661, 0.9596], ["O", 0.6564, 0.7112, 0.833], ["O", 0.0537, 0.6528, 0.864], ["Tb", 0.7898, 0.2575, 0.6908], ["Be", 0.6744, 0.9185, 0.7334], ["O", 0.3276, 0.1728, 0.6667], ["O", 0.3457, 0.1653, 0.9621], ["O", 0.8106, 0.1465, 0.9583], ["O", 0.3265, 0.428, 0.7678], ["Be", 0.5188, 0.6146, 0.7197], ["O", 0.7894, 0.93, 0.7528], ["Be", 0.6951, 0.6333, 0.6799], ["O", 0.9249, 0.7186, 0.7914], ["Be", 0.4408, 0.3005, 0.9454], ["O", 0.4712, 0.4466, 0.9578], ["O", 0.9675, 0.9867, 0.6609], ["O", 0.6527, 0.0352, 0.7206], ["Be", 0.1137, 0.0907, 0.8354], ["O", 0.0193, 0.542, 0.9615], ["O", 0.9429, 0.1906, 0.78], ["Be", 0.9438, 0.2295, 0.7466], ["Be", 0.9145, 0.5733, 0.9455], ["Tb", 0.5482, 0.0248, 0.8277], ["O", 0.9889, 0.15, 0.7254], ["Tb", 0.6404, 0.497, 0.832], ["Be", 0.9796, 0.8549, 0.6767], ["Tb", 0.995, 0.1743, 0.9303], ["O", 0.0093, 0.9336, 0.8304], ["O", 0.5552, 0.7633, 0.7296], ["O", 0.3991, 0.9865, 0.864], ["Be", 0.6017, 0.1098, 0.7443], ["Be", 0.8993, 0.621, 0.8779], ["Be", 0.95, 0.9955, 0.7374], ["Tb", 0.6184, 0.7696, 0.7878], ["O", 0.3734, 0.4864, 0.7122], ["Be", 0.92, 0.4773, 0.7434], ["O", 0.3026, 0.7089, 0.7685], ["Be", 0.6602, 0.5219, 0.7446], ["Be", 0.3997, 0.2073, 0.8108], ["O", 0.2637, 0.4579, 0.8507], ["Tb", 0.1301, 0.1628, 0.69], ["O", 0.8732, 0.7506, 0.8784], ["O", 0.0786, 0.1986, 0.8468], ["O", 0.6503, 0.5943, 0.714], ["O", 0.1453, 0.3289, 0.9612]]}, "definitions": "The barrier for holes is the channel's valence edge less the insulator's, and that for electrons is the insulator's conduction edge less the channel's. By our own rule, the glass's valence edge passes over one filled level for every 20 anions, which in oxides usually puts it 0.2 to 0.7 eV under the highest, and with nitrogen can put it further. Its conduction edge passes over up to as many empty levels that are spread over fewer than ten atoms.", "run_times": ["r²SCAN and HSE06 on the channel's crystal in our DFT code (4 atoms): 11 s on 16 vCPUs (Intel Xeon).", "melt, quench and vibrations of the glass with PET-MAD, 6 runs (121 atoms): 1,075 to 2,117 s each on 4 vCPUs (Intel Xeon).", "r²SCAN relaxation of the glass in our DFT code, 6 runs (121 atoms): 95 to 369 s each on 16 vCPUs (AMD EPYC, Intel Xeon).", "levels of the glass in our DFT code, once with HSE06 and twice with dielectric-dependent PBE0, 6 runs (121 atoms): 212 to 403 s each on 16 vCPUs (AMD EPYC, Intel Xeon).", "melt and quench of the insulator on the channel with PET-MAD, 10 runs (298 atoms): 808 to 1,877 s each on 16 vCPUs (AMD EPYC, Intel Xeon).", "r²SCAN relaxation of the stack in our DFT code, 10 runs (388 atoms): 282 to 616 s each on 16 vCPUs (AMD EPYC, Intel Xeon)."]}